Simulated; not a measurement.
{"formula": "La2ScNi9", "space_group": "R-3m", "property": "plasma frequency and Fermi velocity", "method": {"name": "r²SCAN", "program": "The DFT code and BoltzTraP2 26.3.1", "known_error": "In our tests on 28 metals, its plasma frequencies missed the measured ones by 13% in the median and were mostly too high, most of all in the magnets Fe and FeSn, at 1.7 and 2.6 times the measured."}, "notes": ["BoltzTraP2 interpolated the bands from 1456 irreducible k-points. The sums over the Fermi surface are at 300 K, without spin–orbit coupling. The plasma frequency is Drude's, unscreened. All electrons are taken to have one mean free path λ, which isn't calculated. Correlations that make electrons heavier are left out.", "These are the figures of the magnetic order that is given, and can change much with that order."], "caution": "The crystal's structure or ground state is in some doubt; see the notes after the results.", "values": {"plasma_frequency_eV": 2.21, "rms_fermi_velocity_1e5_m_per_s": 2.21, "resistivity_times_mean_free_path_1e-16_ohm_m2": 24.6, "lowest_plasma_frequency_eV": 1.78, "highest_plasma_frequency_eV": 2.39, "resistivity_times_mean_free_path_along_best_axis_1e-16_ohm_m2": 21.3, "resistivity_times_mean_free_path_along_worst_axis_1e-16_ohm_m2": 35.4}, "structure": {"cell": {"a": 4.89, "c": 24.987}, "sites": [["La", "6c", 0, 0, 0.1359], ["Sc", "3a", 0, 0, 0], ["Ni", "3b", 0, 0, 0.5], ["Ni", "6c", 0, 0, 0.3329], ["Ni", "18h", 0.1663, 0.8337, 0.4104]], "relaxed_in": "r²SCAN", "starting_structure": "a calculated one from the Alexandria database"}, "ground_state": {"method": "r²SCAN", "program": "dft", "energy_above_hull_meV_per_atom": 53, "magnetic_order": "antiferromagnetic", "kind_of_order_is_decided_in_this_method": false}, "notes_on_the_results": {"notes": ["The plasma frequency is 2.39 eV in the ab plane and 1.78 along c, with a root mean square of 2.21. On their own k-mesh, these sums have 0.55 states per eV and atom at the Fermi level.", "The resistivity times λ is 21.3 × 10⁻¹⁶ Ω m² in the ab plane and 35.4 along c, with a harmonic mean of 24.6.", "The remaining notes are on the crystal's structure and ground state.", "The magnetic order is undecided, since the lowest states are too close to rank with confidence. DFT often gives a metal weak moments that the real one lacks, so this one's may not be real."]}, "run_times": {"this_property": ["r²SCAN single point with band energies, 21 runs (24 atoms, 256 k-points, spin-polarised): from 67 s (bands at 30 k-points) to 4.7 min (bands at 208 k-points) on 16 vCPUs, summing to 67 min.", "BoltzTraP2, band interpolation and Boltzmann transport, 5 runs (24 atoms, 36 bands): from 5 s (198 irreducible k-points) to 19 s (1,456 irreducible k-points) on 4 vCPUs (AMD EPYC), summing to 44 s.", "Together these used 18 vCPU-hours."]}}